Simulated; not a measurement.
{"material": "Cr(110) on TaN(11−20) (ε-TaN structure)", "family": "metal films on conducting carbides and nitrides", "design": {"metal": "Cr(110)", "substrate": "epsilon-TaN(11-20)"}, "interface": "Cr(110) on TaN(11−20) (ε-TaN structure)", "metal_structure": "bcc", "model": "A clean film on a clean face, at 0 K. It is strained to a common cell with at least six of its atoms to a layer, and never to a smaller one or a multiple of that, even where the two lattices match, so it usually meets the face at many different sites. The work of adhesion is the work to part them, or twice the metal's surface energy if that is less. The contact angle follows from it by the Young–Dupré equation.", "method": "r²SCAN+rVV10 with PAW at 450 eV, in our DFT code. The learned potential PET-MAD searched for the face's reconstruction and the film's placing, and DFT relaxed the lowest that it found, with the ceramic's lower half held and the film's outer layers rigid. There is no dipole correction. Each material's crystal and surface energy, and an insulator's band edges, were calculated once beforehand, and aren't among this design's timed runs.", "check_against_measurements": {"summary": "The work of adhesion was compared with published wetting, mostly read at second hand (Samsonov 1980, Xiao 1996, Nicholas 1998, Frage 2002, and others). Nearly all is of liquid drops, whose works were divided by 0.78, the median ratio of the liquids' measured tensions to the calculated surface energies. Only six pairs on these crystals were scored, too few for a verdict. Changes between Ag, Cu, Co and Ni on TiN were 0.89 J/m² off, against 1.68 for predicting none. The one change of substrate was 2.7 J/m² off, against a single doubtful angle for Co on ZrN, so the least change is supported only for a change of metal. On TiN and TiC, Ag, Cu, Co and Sn came out 0.5 to 1.2 J/m² too high. Pairs that reacted in the laboratory or were disputed were left out, though some are allowed here, such as Co on TiC. The angle was not scored, and the height is unchecked. Those six are all on the rock salt structure. Two that were found later, Cu on Mo₂C and Ag on Ti₂SnC, were missed by 0.1 and 0.2 J/m². The second was calculated to wet fully, so its value is just twice silver's surface energy. The other structures are unchecked, as are films of Sb, Bi and compounds.", "properties": {"work of adhesion": {"bar": "missed, with an error in a change of 1.30 J/m² where at most 0.45 was allowed, on 4 independent changes where 8 were needed", "least_change_taken_as_resolved": "1.5 J/m²"}}}, "known_limit": "The work to part is the strained film's, while the metal's surface energy is the unstrained one. The contact angle, the cap on the work of adhesion and any interface energy therefore mix the two, and may be biased where the strain changes the film's area by over 5%, as it does in this cell. The size of that bias wasn't calculated.", "warnings": ["This method makes chromium far too magnetic, with 2.4 to 2.8 μB inside test films and a lattice constant of 2.945 Å in our DFT code, and 2.7 μB and 2.950 Å for the crystal in VASP, against a measured 0.62 μB and 2.884 Å (as quoted by Harris-Lee et al. 2021, arXiv:2103.02532). Held nonmagnetic, in cells of other strains, its surface energy was a quarter higher, and its work to part about 0.1 J/m² higher on three oxides and 1.0 higher on one nitride. So its values needn't be real chromium's.", "The pair was screened for reactions by a potential with no spin, which can miss this metal's."], "work_of_adhesion_J_per_m2": 3.37, "work_to_part_J_per_m2": 3.37, "work_to_part_before_sides_relax_J_per_m2": 3.87, "work_to_part_by_PET_MAD_J_per_m2": 3.8, "given_back_as_sides_relax_J_per_m2": {"film": 0.08, "ceramic": 0.43}, "contact_angle_degrees": 86, "metal_surface_energy_J_per_m2": 3.13, "ceramic_surface_energy_mean_of_both_faces_J_per_m2": 2.79, "first_layer_above_highest_ceramic_atom_angstrom": 1.69, "first_layer_to_nearest_ceramic_atom": {"Cr–Ta": {"least_angstrom": 2.76, "mean_angstrom": 2.88, "film_atoms": 12, "film_atoms_near_the_least": 9, "near_means_within_angstrom": 0.35}, "Cr–N": {"least_angstrom": 1.9, "mean_angstrom": 2.16, "film_atoms": 12, "film_atoms_near_the_least": 10, "near_means_within_angstrom": 0.35}}, "in_the_top_angstrom_of_a_cell_of_the_bare_face": "3 N and 3 Ta", "area_angstrom2": 78.3, "film_principal_strains": [0.046, 0.0172], "angle_as_laid_between_film_shortest_in_plane_bond_and_face_shortest_repeat_degrees": 34.5, "k_mesh": [3, 3, 1], "crystals": ["TaN is indexed in P-62m, with a = 5.189 Å, c = 2.904 Å, as DFT relaxed it. It started from the Crystallography Open Database's entry 2106407, which PET-MAD relaxed first."], "structure_relaxed_by_PET_MAD": {"cell_angstrom": [[0.0, 8.713, 0.0], [-8.988, 0.0, 0.0], [0.0, 0.0, 27.748]], "elements": ["Ta", "Ta", "Ta", "Ta", "Ta", "Ta", "Ta", "Ta", "Ta", "N", "N", "N", "N", "N", "N", "N", "N", "N", "Ta", "Ta", "Ta", "Ta", "Ta", "Ta", "Ta", "Ta", "Ta", "N", "N", "N", "N", "N", "N", "N", "N", "N", "Ta", "Ta", "Ta", "Ta", "Ta", "Ta", "Ta", "Ta", "Ta", "N", "N", "N", "N", "N", "N", "N", "N", "N", "Ta", "Ta", "Ta", "Ta", "Ta", "Ta", "Ta", "Ta", "Ta", "N", "N", "N", "N", "N", "N", "N", "N", "N", "Cr", "Cr", "Cr", "Cr", "Cr", "Cr", "Cr", "Cr", "Cr", "Cr", "Cr", "Cr", "Cr", "Cr", "Cr", "Cr", "Cr", "Cr", "Cr", "Cr", "Cr", "Cr", "Cr", "Cr", "Cr", "Cr", "Cr", "Cr", "Cr", "Cr", "Cr", "Cr", "Cr", "Cr", "Cr", "Cr", "Cr", "Cr", "Cr", "Cr", "Cr", "Cr", "Cr", "Cr", "Cr", "Cr", "Cr", "Cr"], "positions_angstrom": [[-2.825, 1.452, 6.363], [-2.825, 4.356, 6.363], [-2.825, 7.26, 6.363], [-0.002, 0.0, 6.491], [-0.002, 2.905, 6.491], [-0.002, 5.809, 6.491], [-6.167, 1.452, 6.363], [-6.167, 4.356, 6.363], [-6.167, 7.26, 6.363], [-4.496, 8.713, 6.464], [-4.496, 2.904, 6.464], [-4.496, 5.808, 6.464], [-7.264, 8.712, 5.5], [-7.264, 2.904, 5.5], [-7.264, 5.808, 5.5], [-1.728, 0.0, 5.5], [-1.728, 2.904, 5.5], [-1.728, 5.809, 5.5], [-7.449, 1.452, 8.846], [-7.449, 4.356, 8.846], [-7.449, 7.26, 8.846], [-4.494, 8.713, 8.682], [-4.494, 2.904, 8.682], [-4.494, 5.808, 8.682], [-1.54, 1.452, 8.845], [-1.54, 4.356, 8.845], [-1.54, 7.26, 8.845], [-0.0, 8.712, 9.249], [-0.0, 2.904, 9.249], [-0.0, 5.808, 9.249], [-2.729, 0.0, 9.819], [-2.729, 2.904, 9.819], [-2.729, 5.808, 9.819], [-6.259, 0.0, 9.819], [-6.259, 2.904, 9.819], [-6.259, 5.808, 9.819], [-2.993, 1.454, 11.422], [-2.994, 4.35, 11.387], [-2.993, 7.269, 11.387], [-0.009, 0.005, 11.342], [-0.01, 2.899, 11.342], [-0.001, 5.808, 11.315], [-6.011, 1.454, 11.422], [-6.001, 4.35, 11.387], [-6.001, 7.27, 11.387], [-4.503, 0.003, 12.265], [-4.503, 2.9, 12.264], [-4.491, 5.808, 12.168], [-7.282, 0.016, 12.402], [-7.282, 2.89, 12.401], [-7.257, 5.809, 12.308], [-1.726, 0.017, 12.403], [-1.727, 2.887, 12.403], [-1.729, 5.808, 12.305], [-7.475, 1.455, 14.005], [-7.47, 4.373, 13.919], [-7.47, 7.249, 13.92], [-4.51, 1.455, 14.037], [-4.489, 4.366, 13.952], [-4.489, 7.255, 13.953], [-1.545, 1.454, 14.006], [-1.51, 4.371, 13.915], [-1.511, 7.25, 13.916], [-0.034, 0.009, 14.801], [-0.038, 2.898, 14.8], [0.018, 5.811, 14.434], [-3.047, 0.005, 14.843], [-3.049, 2.904, 14.843], [-2.997, 5.811, 14.504], [-6.006, 0.002, 14.853], [-6.011, 2.906, 14.851], [-5.948, 5.81, 14.502], [-4.274, 8.07, 16.47], [-4.266, 12.269, 16.472], [-7.261, 8.053, 16.464], [-7.254, 12.286, 16.466], [-10.238, 8.058, 16.45], [-10.235, 12.278, 16.452], [-2.94, 10.168, 16.376], [-2.905, 5.815, 16.369], [-5.942, 10.168, 16.38], [-5.907, 5.815, 16.369], [-8.931, 10.168, 16.364], [-8.905, 5.815, 16.332], [-4.405, 10.166, 18.308], [-4.383, 5.81, 18.272], [-7.406, 10.166, 18.297], [-7.39, 5.809, 18.268], [-10.395, 10.165, 18.294], [-10.37, 5.809, 18.265], [-2.877, 7.989, 18.28], [-2.876, 12.342, 18.278], [-5.882, 7.988, 18.284], [-5.88, 12.343, 18.282], [-8.874, 7.986, 18.275], [-8.873, 12.345, 18.272], [-4.371, 7.988, 20.165], [-4.371, 12.344, 20.165], [-7.366, 7.988, 20.165], [-7.366, 12.344, 20.165], [-10.362, 7.988, 20.165], [-10.362, 12.344, 20.165], [-2.873, 10.166, 20.165], [-2.873, 5.81, 20.165], [-5.869, 10.166, 20.165], [-5.869, 5.81, 20.165], [-8.864, 10.166, 20.165], [-8.864, 5.81, 20.165], [-4.371, 10.166, 22.248], [-4.371, 5.81, 22.248], [-7.366, 10.166, 22.248], [-7.366, 5.81, 22.248], [-10.362, 10.166, 22.248], [-10.362, 5.81, 22.248], [-2.873, 7.988, 22.248], [-2.873, 12.344, 22.248], [-5.869, 7.988, 22.248], [-5.869, 12.344, 22.248], [-8.864, 7.988, 22.248], [-8.864, 12.344, 22.248]]}, "structure_relaxed_by_DFT": {"cell_angstrom": [[0.0, 8.713, 0.0], [-8.988, 0.0, 0.0], [0.0, 0.0, 27.748]], "elements": ["Ta", "Ta", "Ta", "Ta", "Ta", "Ta", "Ta", "Ta", "Ta", "N", "N", "N", "N", "N", "N", "N", "N", "N", "Ta", "Ta", "Ta", "Ta", "Ta", "Ta", "Ta", "Ta", "Ta", "N", "N", "N", "N", "N", "N", "N", "N", "N", "Ta", "Ta", "Ta", "Ta", "Ta", "Ta", "Ta", "Ta", "Ta", "N", "N", "N", "N", "N", "N", "N", "N", "N", "Ta", "Ta", "Ta", "Ta", "Ta", "Ta", "Ta", "Ta", "Ta", "N", "N", "N", "N", "N", "N", "N", "N", "N", "Cr", "Cr", "Cr", "Cr", "Cr", "Cr", "Cr", "Cr", "Cr", "Cr", "Cr", "Cr", "Cr", "Cr", "Cr", "Cr", "Cr", "Cr", "Cr", "Cr", "Cr", "Cr", "Cr", "Cr", "Cr", "Cr", "Cr", "Cr", "Cr", "Cr", "Cr", "Cr", "Cr", "Cr", "Cr", "Cr", "Cr", "Cr", "Cr", "Cr", "Cr", "Cr", "Cr", "Cr", "Cr", "Cr", "Cr", "Cr"], "positions_angstrom": [[-2.825, 1.452, 6.363], [-2.825, 4.356, 6.363], [-2.825, 7.26, 6.363], [-0.002, 0.0, 6.491], [-0.002, 2.905, 6.491], [-0.002, 5.809, 6.491], [-6.167, 1.452, 6.363], [-6.167, 4.356, 6.363], [-6.167, 7.26, 6.363], [-4.496, 8.713, 6.464], [-4.496, 2.904, 6.464], [-4.496, 5.808, 6.464], [-7.264, 8.712, 5.5], [-7.264, 2.904, 5.5], [-7.264, 5.808, 5.5], [-1.728, 0.0, 5.5], [-1.728, 2.904, 5.5], [-1.728, 5.809, 5.5], [-7.449, 1.452, 8.846], [-7.449, 4.356, 8.846], [-7.449, 7.26, 8.846], [-4.494, 8.713, 8.682], [-4.494, 2.904, 8.682], [-4.494, 5.808, 8.682], [-1.54, 1.452, 8.845], [-1.54, 4.356, 8.845], [-1.54, 7.26, 8.845], [-0.0, 8.712, 9.249], [-0.0, 2.904, 9.249], [-0.0, 5.808, 9.249], [-2.729, 0.0, 9.819], [-2.729, 2.904, 9.819], [-2.729, 5.808, 9.819], [-6.259, 0.0, 9.819], [-6.259, 2.904, 9.819], [-6.259, 5.808, 9.819], [-2.999, 1.452, 11.415], [-3.002, 4.352, 11.387], [-3.002, 7.265, 11.387], [-0.006, 0.004, 11.331], [-0.006, 2.9, 11.331], [-0.0, 5.808, 11.304], [-5.998, 1.452, 11.416], [-5.991, 4.352, 11.387], [-5.991, 7.265, 11.387], [-4.501, 0.006, 12.24], [-4.501, 2.898, 12.24], [-4.493, 5.808, 12.172], [-7.259, 0.007, 12.374], [-7.259, 2.898, 12.374], [-7.249, 5.808, 12.309], [-1.743, 0.007, 12.376], [-1.743, 2.898, 12.376], [-1.738, 5.809, 12.306], [-7.463, 1.452, 13.96], [-7.472, 4.373, 13.899], [-7.472, 7.244, 13.899], [-4.499, 1.452, 13.99], [-4.5, 4.372, 13.931], [-4.5, 7.245, 13.931], [-1.536, 1.452, 13.962], [-1.529, 4.373, 13.899], [-1.529, 7.244, 13.899], [-0.032, 0.028, 14.718], [-0.033, 2.876, 14.718], [0.017, 5.809, 14.436], [-3.03, 0.021, 14.792], [-3.031, 2.883, 14.792], [-2.995, 5.809, 14.518], [-6.015, 0.019, 14.797], [-6.016, 2.885, 14.797], [-5.96, 5.809, 14.516], [-4.254, 8.088, 16.552], [-4.252, 12.245, 16.553], [-7.242, 8.072, 16.551], [-7.24, 12.26, 16.552], [-10.243, 8.075, 16.543], [-10.241, 12.257, 16.543], [-2.877, 10.166, 16.437], [-2.796, 5.809, 16.411], [-5.881, 10.166, 16.44], [-5.802, 5.809, 16.415], [-8.873, 10.166, 16.408], [-8.794, 5.809, 16.378], [-4.322, 10.166, 18.549], [-4.31, 5.81, 18.521], [-7.32, 10.166, 18.542], [-7.311, 5.81, 18.52], [-10.312, 10.166, 18.539], [-10.298, 5.81, 18.518], [-2.814, 7.992, 18.547], [-2.814, 12.34, 18.547], [-5.813, 7.992, 18.551], [-5.812, 12.341, 18.552], [-8.807, 7.993, 18.544], [-8.807, 12.339, 18.544], [-4.318, 7.988, 20.599], [-4.318, 12.344, 20.599], [-7.313, 7.988, 20.599], [-7.313, 12.344, 20.599], [-10.309, 7.988, 20.599], [-10.309, 12.344, 20.599], [-2.82, 10.166, 20.599], [-2.82, 5.81, 20.599], [-5.816, 10.166, 20.599], [-5.816, 5.81, 20.599], [-8.811, 10.166, 20.599], [-8.811, 5.81, 20.599], [-4.318, 10.166, 22.681], [-4.318, 5.81, 22.681], [-7.313, 10.166, 22.681], [-7.313, 5.81, 22.681], [-10.309, 10.166, 22.681], [-10.309, 5.81, 22.681], [-2.82, 7.988, 22.681], [-2.82, 12.344, 22.681], [-5.816, 7.988, 22.681], [-5.816, 12.344, 22.681], [-8.811, 7.988, 22.681], [-8.811, 12.344, 22.681]]}, "run_times": ["search of a film's placings with PET-MAD (120 atoms): 66 s on 16 vCPUs (AMD EPYC).", "r²SCAN+rVV10 relaxation of a slab in our DFT code (120 atoms): 712 s on 60 vCPUs (AMD EPYC).", "r²SCAN+rVV10 relaxation of a slab in our DFT code, 5 runs (48 to 72 atoms): 34 to 333 s each on 16 vCPUs (AMD EPYC, Intel Xeon)."]}